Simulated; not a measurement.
{"material": "amorphous Si₅₈Y₂₈B₁₄ oxynitride with 48% N", "nominal_atomic_percent": {"B": 5.73, "N": 28.36, "O": 30.72, "Si": 23.74, "Y": 11.46}, "how_its_cells_were_made": "The learned potential PET-MAD-S 1.6 cooled 6 melts of about 102 atoms (starting temperature 4100 to 4400 K) at 110 to 120 K/ps, with its pressure corrected to DFT's, to 45% of their starting temperature, and then to 300 K in a few ps. VASP, in r²SCAN+rVV10 without spin, then relaxed each glass's atoms and volume at 0 K. Springs kept the hot anions from pairing. So fast a quench leaves more disorder than a real glass has, and the composition may really crystallise or unmix.", "caution": "Some of these results are doubtful; see the notes after them.", "cell": "Number 4 of 6. One cell's values scatter about the glass's.", "atoms_in_the_cell": {"B": 6, "N": 30, "O": 32, "Si": 25, "Y": 12}, "structure": {"method": "A learned potential's quench, last relaxed in r²SCAN+rVV10 by our DFT code.", "cubic_cell_side_angstrom": 10.951, "positions_angstrom": {"B": [[7.08, 10.43, 8.37], [6.44, 6.71, 10.1], [4.68, 9.96, 7.49], [5.73, 1.83, 5.29], [5.16, 9.22, 5.08], [0.1, 0.77, 1.8]], "N": [[9.3, 5.23, 8.37], [7.72, 10.87, 9.55], [2.75, 0.65, 10.12], [4.51, 3.12, 10.08], [1.24, 0.97, 5.49], [10.71, 9.71, 6.47], [10.84, 2.24, 1.48], [0.89, 6.39, 9.86], [7.17, 2.63, 9.32], [5.08, 9.21, 6.37], [0.23, 7.12, 7.4], [1.47, 0.25, 1.9], [9.02, 3.04, 5.67], [8.29, 1.76, 0.69], [1.09, 9.27, 9.27], [0.72, 3.58, 6.61], [5.18, 9.0, 3.76], [2.84, 2.92, 4.84], [6.18, 3.49, 1.12], [9.44, 6.26, 0.35], [3.53, 2.03, 1.69], [10.05, 10.73, 1.96], [10.16, 5.53, 5.55], [7.9, 9.65, 7.5], [5.76, 0.91, 0.34], [3.37, 5.02, 0.93], [7.02, 5.33, 10.13], [3.99, 10.24, 1.61], [7.45, 1.95, 3.35], [6.93, 7.76, 9.32]], "O": [[2.1, 3.45, 9.72], [5.65, 10.48, 8.37], [8.53, 7.31, 6.85], [5.41, 3.15, 5.6], [2.23, 8.03, 6.14], [3.56, 5.2, 6.22], [10.88, 7.95, 4.67], [3.36, 10.21, 7.8], [7.35, 6.53, 2.29], [0.46, 4.76, 1.4], [1.52, 5.99, 3.95], [9.37, 0.51, 5.0], [10.29, 1.49, 9.78], [1.01, 7.36, 1.27], [0.07, 3.68, 3.78], [3.69, 9.03, 10.03], [9.61, 8.23, 9.14], [4.95, 1.0, 4.53], [2.51, 9.18, 3.66], [5.41, 7.04, 0.05], [9.35, 8.32, 2.07], [2.84, 2.14, 7.61], [3.47, 5.6, 9.26], [9.53, 3.8, 10.41], [9.94, 6.15, 2.99], [10.18, 1.11, 7.36], [6.94, 1.31, 5.8], [4.3, 4.93, 3.79], [8.82, 3.96, 2.15], [3.79, 7.42, 2.24], [7.34, 9.8, 1.18], [7.9, 9.92, 3.56]], "Si": [[0.67, 8.34, 6.22], [10.46, 3.83, 5.41], [2.89, 0.53, 1.0], [8.14, 8.15, 8.27], [6.33, 3.75, 10.19], [0.22, 6.17, 0.47], [4.08, 4.02, 5.19], [8.86, 6.75, 1.9], [3.34, 4.4, 10.35], [10.91, 6.32, 4.26], [1.87, 2.4, 6.19], [3.84, 8.99, 2.7], [4.92, 2.3, 0.75], [10.41, 3.69, 2.25], [9.73, 6.18, 7.07], [9.78, 2.28, 0.1], [8.81, 5.25, 10.01], [10.72, 0.4, 6.02], [0.3, 7.78, 9.03], [3.01, 2.13, 9.24], [8.65, 9.83, 2.11], [7.2, 1.27, 10.4], [2.63, 10.0, 9.27], [7.66, 2.77, 1.92], [8.24, 1.81, 4.87]], "Y": [[9.98, 10.51, 8.84], [0.6, 9.09, 2.49], [2.83, 0.72, 3.93], [3.02, 7.16, 0.01], [8.62, 9.28, 5.47], [2.38, 4.06, 2.67], [3.35, 6.99, 4.73], [1.83, 5.28, 7.8], [5.43, 5.72, 1.9], [6.11, 0.08, 2.72], [9.15, 2.88, 8.06], [5.82, 9.49, 10.59]]}}, "density": {"method": "The volume that VASP's r²SCAN+rVV10 gave after the learned potential's quench.", "known_error": "It was 4% from the measured density (root mean square) in 45 oxide glasses and dense films.", "g_per_cm3": 3.5}, "thermal_conductivity": {"method": "Calculated by the harmonic theory of Allen and Feldman, in r²SCAN+rVV10 without spin, by our plane-wave PAW DFT code. That relaxed the cell's atoms again at its volume, to 0.003 eV/Å, and found its force constants by perturbation theory, at 500 eV and Γ. They were interpolated to 4×4×4 wavevectors, with the long-ranged forces of the Born charges. A mode's diffusivity sums its couplings to the others by the heat flux, and we gave that sum's delta function a Gaussian's standard deviation of 1.4 meV, which is four spacings of the lower half of the modes. The modes have Bose–Einstein statistics, and the structure is frozen at every temperature. Anharmonicity, the long free paths of sound waves, any electrons' heat and a film's interfaces are left out.", "known_error": "It usually reads low, and it failed its check on films. For about 55 bulk oxide glasses at room temperature, it gave a median 0.8 of the measured value, and 0.65 to 1.1 for eight in ten. About a quarter of those were measured as diffusivities, which we multiplied by our own heat capacities. For 19 oxide and nitride films the median was 0.8 too, but that range was 0.5 to 1.6, and it predicted the changes between one laboratory's films no better than assuming none. In–Zn and In–Ga–Zn oxides read 0.45 to 0.75, and no oxide of Hf or Zr could be checked. Other temperatures are nearly unchecked, and the cold values can be much lower still, as Si₃N₄'s was at 100 K.", "at_300_k_w_per_m_k": 0.82, "along_x_y_and_z_at_300_k_w_per_m_k": [0.801, 0.881, 0.777], "by_temperature_w_per_m_k": {"100 K": 0.373, "150 K": 0.538, "200 K": 0.66, "250 K": 0.751, "300 K": 0.82, "400 K": 0.912, "500 K": 0.968, "600 K": 1.0}}, "dielectric_response": {"method": "Perturbation theory in r²SCAN+rVV10 by our DFT code, on a shifted 2×2×2 mesh, with the ions' part from the harmonic modes at Γ. One soft mode can dominate that part in a cell.", "known_error": "These weren't themselves checked against measurements. In 356 oxide cells both constants were a median 2% above those of a method in VASP, whose static constant erred by about 25% against measured oxides. That one was 1.6 to 1.8 times too high for five of nine films with much La or Zr, and only 0.4 to 0.6 of the four highest measured constants, those of Nb₂O₅, SrTa₂O₆, LaLuO₃ and a bismuth borate.", "electronic_dielectric_constant": 3.59, "static_dielectric_constant": 9.83, "mean_born_charges_e": {"B": 2.18, "N": -2.39, "O": -2.06, "Si": 3.22, "Y": 3.65}}, "notes_on_the_results": {"caution": ["In this cell, as last relaxed in r²SCAN+rVV10 by our DFT code, boron has only two neighbours within 2 Å at 1 of 6 sites. The learned potential's fast quench often leaves such atoms, which a real glass needn't have. In r²SCAN+rVV10, cells with them typically have a harmonic mode at 1,800 to 2,100 cm⁻¹, which cells without them lack."]}, "run_times": ["r²SCAN+rVV10 relaxation, perturbation theory with a field and Allen–Feldman sums in our DFT code (105 atoms): 458 s on 16 vCPUs (AMD EPYC)."]}